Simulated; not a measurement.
{"formula": "Ag2MoO2F4", "space_group": "C2/m", "property": "infrared spectrum", "method": {"name": "r²SCAN+rVV10, from the harmonic vibrations at Γ and the Born charges, with the response to a field in r²SCAN", "program": "dft", "known_error": "In our tests of r²SCAN on 200 measured infrared and Raman lines of 41 crystals, half of the frequencies were within 1.6% and nine in ten within 7%, soft ones worst, but no intensity was compared with a measurement."}, "notes": ["By symmetry, the optical modes are 7Ag + 5Bg, seen in Raman spectra alone; and 5Au + 7Bu, seen in infrared spectra alone.", "Only a few kinds of bond are examined in naming a mode's motion, so it may also stretch others.", "The lines are at their harmonic, transverse frequencies, and a negative one is imaginary. Stability away from Γ wasn't calculated. Intensities are areas, averaged over directions and for a mole of the formula as it's written. A relative one has the largest as 100, and is null where symmetry forbids the line. Brackets give the direction of the field that is absorbed. Only the main shares of the kinetic energy are given.", "The remaining notes are on the crystal's structure and ground state.", "r²SCAN+rVV10 puts Cu's and Ag's filled d levels too high, so such a compound's gap is typically 1 to 2 eV too narrow, and can close."], "caution": "Some of these results are doubtful; see the notes after them.", "structure": {"cell": {"a": 9.62, "b": 5.36, "c": 4.677, "beta": 101.08}, "sites": [["Ag", "4i", 0.3378, 0, 0.6474], ["Mo", "2a", 0, 0, 0], ["O", "4i", 0.1454, 0, 0.304], ["F", "8j", 0.0916, 0.2573, 0.8193]], "relaxed_in": "r²SCAN+rVV10", "starting_structure": "a calculated one from the Alexandria database"}, "values": {"infrared_active_lines": 12, "strongest_line_cm-1": null, "as_calculated_for_the_unstable_structure": {"strongest_line_cm-1": 733, "its_intensity_km_per_mol": 2789, "total_intensity_km_per_mol": 5073, "highest_polar_longitudinal_frequency_cm-1": 862, "lines": [{"frequency_cm-1": -92, "symmetry": "Au (∥ b)", "relative_intensity": 9, "raman_active": false, "kinetic_energy": "O 78%"}, {"frequency_cm-1": -86, "symmetry": "Bg", "relative_intensity": null, "raman_active": true, "kinetic_energy": "F 77%, O 23%"}, {"frequency_cm-1": 33, "symmetry": "Ag", "relative_intensity": null, "raman_active": true, "kinetic_energy": "Ag 97%"}, {"frequency_cm-1": 47, "symmetry": "Bu (⊥ b)", "relative_intensity": 2, "raman_active": false, "kinetic_energy": "Ag 48%, Mo 25%, F 22%"}, {"frequency_cm-1": 58, "symmetry": "Bg", "relative_intensity": null, "raman_active": true, "kinetic_energy": "Ag 68%, F 26%"}, {"frequency_cm-1": 73, "symmetry": "Au (∥ b)", "relative_intensity": 2, "raman_active": false, "kinetic_energy": "F 58%, Ag 32%"}, {"frequency_cm-1": 78, "symmetry": "Ag", "relative_intensity": null, "raman_active": true, "kinetic_energy": "F 58%, O 35%"}, {"frequency_cm-1": 79, "symmetry": "Bg", "relative_intensity": null, "raman_active": true, "kinetic_energy": "F 56%, Ag 31%"}, {"frequency_cm-1": 120, "symmetry": "Ag", "relative_intensity": null, "raman_active": true, "kinetic_energy": "Ag 97%"}, {"frequency_cm-1": 154, "symmetry": "Bu (⊥ b)", "relative_intensity": 2, "raman_active": false, "kinetic_energy": "F 37%, Ag 33%, O 20%"}, {"frequency_cm-1": 177, "symmetry": "Au (∥ b)", "relative_intensity": 7, "raman_active": false, "kinetic_energy": "Mo 46%, F 39%"}, {"frequency_cm-1": 178, "symmetry": "Bu (⊥ b)", "relative_intensity": 2, "raman_active": false, "kinetic_energy": "F 47%, O 34%"}, {"frequency_cm-1": 209, "symmetry": "Au (∥ b)", "relative_intensity": 0, "raman_active": false, "kinetic_energy": "F 99%"}, {"frequency_cm-1": 228, "symmetry": "Bu (⊥ b)", "relative_intensity": 10, "raman_active": false, "kinetic_energy": "O 35%, Mo 34%, F 31%"}, {"frequency_cm-1": 270, "symmetry": "Ag", "relative_intensity": null, "raman_active": true, "kinetic_energy": "F 99%"}, {"frequency_cm-1": 318, "symmetry": "Bu (⊥ b)", "relative_intensity": 1, "raman_active": false, "kinetic_energy": "F 48%, Mo 38%"}, {"frequency_cm-1": 336, "symmetry": "Bg", "relative_intensity": null, "raman_active": true, "kinetic_energy": "O 59%, F 41%"}, {"frequency_cm-1": 350, "symmetry": "Ag", "relative_intensity": null, "raman_active": true, "kinetic_energy": "O 62%, F 38%"}, {"frequency_cm-1": 507, "symmetry": "Bg", "relative_intensity": null, "raman_active": true, "kinetic_energy": "F 100%"}, {"frequency_cm-1": 542, "symmetry": "Au (∥ b)", "relative_intensity": 25, "raman_active": false, "kinetic_energy": "F 77%, Mo 22%"}, {"frequency_cm-1": 564, "symmetry": "Bu (⊥ b)", "relative_intensity": 21, "raman_active": false, "kinetic_energy": "F 79%, Mo 18%"}, {"frequency_cm-1": 584, "symmetry": "Ag", "relative_intensity": null, "raman_active": true, "kinetic_energy": "F 97%"}, {"frequency_cm-1": 733, "symmetry": "Bu (⊥ b)", "relative_intensity": 100, "raman_active": false, "kinetic_energy": "O 76%, Mo 24%", "motion": "stretches Mo–O"}, {"frequency_cm-1": 866, "symmetry": "Ag", "relative_intensity": null, "raman_active": true, "kinetic_energy": "O 97%", "motion": "stretches Mo–O"}]}}, "ground_state": {"method": "r²SCAN+rVV10", "program": "dft", "energy_above_hull_meV_per_atom": 109, "magnetic_order": "none"}, "notes_on_the_results": {"notes": ["No line or strength counts as a value, since the structure is unstable.", "The Born charges, as means over directions and each element's atoms, are 1.43 for Ag, 6.35 for Mo, −2.13 for O and −1.24 for F. A line's dipole needn't follow from the mean Born charges, since their principal values run from 5.15 to 8.04 for Mo, from −4.17 to −0.85 for O and from −2.23 to −0.71 for F.", "An imaginary frequency means that in r²SCAN+rVV10 the crystal would distort along that vibration. Moving the atoms along the vibration at 92i cm⁻¹ would lower the space group to C2.", "The remaining notes are on the crystal's structure and ground state.", "The crystal's relaxation moved far from the starting structure."]}, "run_times": {"this_property": ["r²SCAN+rVV10 finite-difference Γ-point phonons with their ground state (9 atoms, 216 k-points): 62 s on 16 vCPUs (Intel Xeon).", "r²SCAN DFPT permittivity and Born charges with their ground state (9 atoms, 216 k-points, further k-points of its own for the field's response): 13 s on 16 vCPUs (AMD EPYC).", "Together these used 20 vCPU-minutes."]}}